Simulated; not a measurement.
{"formula": "ScNi8Au3", "space_group": "R3m", "property": "relaxed structure and formation energy", "method": {"name": "r²SCAN", "program": "our DFT code", "known_error": "On magnetic metals in our tests, it missed measured formation enthalpies by 0.08 eV per atom and volumes by 2% on average. Its competing phases and elements may have used any of our builds. Put on one zero, their energies agreed within 0.13 meV per atom in nine of ten, but about one magnetic run in fifty ended in another state."}, "notes": ["A learned potential took the relaxation's first steps, and DFT finished it. No distortion of lower symmetry was looked for, except any that an order of spins or orbitals brings, so the crystal may be unstable against one.", "The values with spin–orbit coupling rest on a further run, with no atom moved and the spins started along c. All the others leave it out. In our tests on six compounds, our DFT code and VASP differed by 0.01 eV per atom on average in the coupling's effect on the formation energy.", "The hull is built from a list of measured and predicted phases of these elements, in the same method. Most of those were relaxed by a learned potential and then loosely by DFT, which in a few left the potential's cell as it was.", "In our tests the cohesive energies of 22 transition metals missed by 0.4 eV per atom on average, and a compound carries its elements' errors in proportion.", "The states at the Fermi level are averaged over about 0.1 eV.", "A label such as Ni1 counts that element's sites, in the structure's order.", "The formation energy is relative to hcp Sc (ferromagnetic in r²SCAN, unlike the real metal; the moments lower that metal by about 40 meV per Sc atom), ferromagnetic fcc Ni and fcc Au.", "Our list of phases has no other structure of this formula, so none was compared.", "r²SCAN can give a metal moments that are too large, or that the real one lacks, and can choose the wrong order."], "values": {"formation_energy_eV_per_atom": -0.112, "energy_above_hull_meV_per_atom": 119, "cohesive_energy_eV_per_atom": 4.41, "band_gap_eV": 0.0, "states_at_fermi_level_per_eV_per_atom": 0.69, "unenhanced_sommerfeld_coefficient_mJ_per_K2_per_mol_of_atoms": 1.63, "density_g_per_cm3": 11.93, "volume_Å3_per_atom": 12.82, "magnetic_order": "ferromagnetic", "kind_of_order_is_decided_in_this_method": true, "net_moment_μB_per_formula_unit": 3.39, "formation_energy_with_spin_orbit_eV_per_atom": -0.123, "band_gap_with_spin_orbit_eV": 0.0, "states_at_fermi_level_with_spin_orbit_per_eV_per_atom": 0.68, "dimensions_of_bonding": 3, "is_polar": true, "nearest_neighbours_Å": {"Ni–Ni": 2.38, "Ni–Au": 2.77, "Sc–Ni": 2.78}, "neighbours": {"Sc": "12 Ni (3 at 2.78, 3 at 2.80 and 6 at 2.81 Å) and 4 Au (1 at 2.90 and 3 at 2.91 Å)", "Ni1": "6 Ni (3 at 2.38 and 3 at 2.39 Å) and 6 Au (3 at 2.80 and 3 at 2.81 Å) [icosahedron]", "Ni2": "6 Ni (3 at 2.38 and 3 at 2.39 Å), 3 Au at 2.79 Å and 3 Sc at 2.80 Å [icosahedron]", "Ni3": "6 Ni (1 at 2.38 and 5 at 2.39 Å), 4 Au (1 at 2.77 and 3 at 2.78 Å) and 2 Sc at 2.81 Å [icosahedron]", "Ni4": "6 Ni (3 at 2.38, 1 at 2.39 and 2 at 2.40 Å), 1 Sc at 2.78 Å and 5 Au (2 at 2.80 and 3 at 2.82 Å) [icosahedron]", "Au1": "12 Ni (3 at 2.77, 3 at 2.79 and 6 at 2.82 Å), 3 Sc at 2.91 Å and 1 Au at 2.95 Å", "Au2": "12 Ni (3 at 2.78 and 9 at 2.80 Å) and 4 Au (3 at 2.93 and 1 at 2.95 Å)", "Au3": "12 Ni (6 at 2.78, 3 at 2.81 and 3 at 2.82 Å), 1 Sc at 2.90 Å and 3 Au at 2.93 Å"}, "lowest_mixture_of_other_formulas": [{"formula": "Ni", "share_of_atoms": 0.667}, {"formula": "ScAu4", "space_group": "I4/m", "share_of_atoms": 0.208, "formation_energy_eV_per_atom": -0.582, "structure_is_from": "the Materials Project"}, {"formula": "ScAu2", "space_group": "I4/mmm", "share_of_atoms": 0.125, "formation_energy_eV_per_atom": -0.874, "structure_is_from": "the Materials Project"}], "energy_above_that_mixture_meV_per_atom": 119}, "structure": {"cell": {"a": 4.779, "c": 23.333}, "sites": [["Sc", "3a", 0, 0, 0], ["Ni", "3a", 0, 0, 0.1868], ["Ni", "3a", 0, 0, 0.687], ["Ni", "9b", 0.1669, 0.8331, 0.2698], ["Ni", "9b", 0.1662, 0.8338, 0.7702], ["Au", "3a", 0, 0, 0.3729], ["Au", "3a", 0, 0, 0.4995], ["Au", "3a", 0, 0, 0.8756]], "relaxed_in": "r²SCAN", "before_relaxation": {"source": "a calculated one from the Alexandria database", "space_group": "R3m", "cell": {"a": 4.836, "c": 23.56}, "sites": [["Sc", "3a", 0, 0, 0], ["Ni", "3a", 0, 0, 0.1865], ["Ni", "3a", 0, 0, 0.6867], ["Ni", "9b", 0.1667, 0.8333, 0.2698], ["Ni", "9b", 0.1665, 0.8335, 0.7697], ["Au", "3a", 0, 0, 0.3726], ["Au", "3a", 0, 0, 0.4991], ["Au", "3a", 0, 0, 0.8755]]}}, "run_times": {"relaxation_and_ground_state": ["The learned potential PET-OMat, first guess at the structure, which DFT may not use (12 atoms): 9 s on 4 vCPUs (AMD EPYC).", "Our DFT code, r²SCAN single point, 8 runs (12 atoms): from 26 s (64 k-points, spin-polarised) to 2.1 min (242 k-points, spin-polarised, light settings) on 4 vCPUs (Intel Xeon), summing to 7.6 min.", "Our DFT code, r²SCAN single point, 9 runs (spin-polarised): from 32 s (24 atoms, 121 k-points, light settings) to 99 s (24 atoms, 392 k-points) on 16 vCPUs (Intel Xeon), summing to 8.1 min.", "Our DFT code, r²SCAN relaxation (12 atoms, 256 k-points, spin-polarised, 5 steps): 33 s on 16 vCPUs (Intel Xeon).", "Our DFT code, r²SCAN single point, with its SCF unconverged (12 atoms, 242 k-points, spin-polarised, light settings): 13 min on 4 vCPUs (Intel Xeon).", "Our DFT code, r²SCAN single point, 5 runs (spin-polarised, light settings): from 1.9 min (24 atoms, 121 k-points) to 12 min (12 atoms, 242 k-points) on 16 vCPUs (Intel Xeon), summing to 23 min.", "Our DFT code, r²SCAN single point with band energies (12 atoms, 784 k-points, bands at 154 k-points, spin-polarised): 1.9 min on 16 vCPUs (Intel Xeon).", "Our DFT code, r²SCAN single point with density of states (12 atoms, 108 k-points, 864-point k-mesh for the density of states, spin-polarised): 20 s on 16 vCPUs (Intel Xeon).", "Our DFT code, r²SCAN+SOC single point with density of states (12 atoms, 108 k-points, 864-point k-mesh for the density of states): 89 s on 16 vCPUs (Intel Xeon).", "Together these used 11 vCPU-hours."]}}